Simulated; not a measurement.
{"material": "amorphous Si₆₅B₂₁Mg₁₄ oxide", "family": "silicate glasses and oxynitrides", "design": {"base": "Si", "second": "B", "second_percent": 21, "third": "Mg", "third_percent": 14, "fourth": null, "fourth_percent": 0, "nitrogen": 0}, "nominal_atomic_percent": {"B": 7.62, "Mg": 5.08, "O": 63.7, "Si": 23.59}, "method": "One cell of this glass, which learned potentials quenched from the melt and DFT then relaxed. One cell's values scatter about the glass's. Springs kept the hot anions from pairing. So fast a quench leaves more disorder than a real glass has, and the composition may really crystallise or unmix. VASP then calculated the cells in r²SCAN+rVV10 at one k-point, without spin. A cell counts as relaxed if no force is over 0.15 eV/Å. A learned potential proposes how the ions follow a strain or a field, and directions in which it slides are pinned. That can leave one cell's modulus a fifth too high. The moduli are Voigt's averages, an upper bound. Neighbours are counted within 1.32 times the cation's usual distance to its three nearest anions, and their means are over the cations. The mean bond length averages each kind of bond's median. The formation energy is from the elements' crystals and molecules, whose runs had their own cutoff and k-meshes, with no correction. The electrons' responses are plain r²SCAN's. The spectrum is of independent electrons on a finer mesh, with the empty bands raised by HSE06's shift. Tauc's line is fitted where α is 30,000 to 200,000 per cm, and no gap is given where it ends well below the cells' lowest transitions. The index is at 633 nm, from ε∞ in a finite field, with that spectrum's dispersion.", "check_against_measurements": {"summary": "Against measurements on dense films and bulk glasses of oxides and oxynitrides, this method's mean error, and its root-mean-square error in a change, were: density 1% low and 5% (45 cases); Young's modulus 18% low and 21% (29 cases); index 1% high and 3% (34 cases); dielectric constant κ 3% low and 37% (76 cases); Tauc gap 13% low and 23% (31 cases, and 1 with no value). Over amorphous materials of all sorts, they were 1% high and 2% for 50 bond lengths, and 1% high and 13% for 53 coordination numbers. No formation energy or thermal conductivity was compared.", "properties": {"density": {"bar": "met", "least_change_taken_as_resolved": "12%"}, "Young's modulus": {"bar": "missed, with an error in a change of 21% (23% among films), against a bar of 11% and 64% for predicting no change", "least_change_taken_as_resolved": "26%"}, "refractive index": {"bar": "missed, with an error in a change of 4.1% among films, against a bar of 3.5% and 19% for predicting no change", "least_change_taken_as_resolved": "7%"}, "dielectric constant κ": {"bar": "missed, with an error in a change of 37% (45% among films), against a bar of 15% and 90% for predicting no change", "least_change_taken_as_resolved": "57%"}, "Tauc gap": {"bar": "missed, with an error in a change of 23%, against a bar of 9% and 39% for predicting no change", "least_change_taken_as_resolved": "26%"}, "mean bond length": {"bar": "missed, with an error in a change of 2.7% among films, against a bar of 2% and 22% for predicting no change", "least_change_taken_as_resolved": "4%"}, "mean coordination number": {"bar": "missed, with an error in a change of 13% (15% among films), against a bar of 10% and 69% for predicting no change", "least_change_taken_as_resolved": "17%"}}}, "atoms_in_the_cell": {"B": 8, "Mg": 5, "O": 65, "Si": 24}, "density_g_per_cm3": 2.221, "youngs_modulus_gpa": 57.733, "mean_coordination": 3.946, "mean_bond_length_angstrom": 1.655, "formation_energy_ev_per_atom": -2.823, "static_dielectric_constant": 4.561, "refractive_index": 1.48, "tauc_gap_ev": 7.124, "bulk_modulus_gpa": 39.914, "shear_modulus_gpa": 22.929, "electronic_dielectric_constant": 2.167, "hse06_gap_between_levels_at_gamma_ev": 5.548, "failures": [], "structure_from_the_learned_potential": {"cubic_cell_side_angstrom": 11.301, "positions_angstrom": {"B": [[10.662, 5.728, 9.422], [4.773, 3.162, 6.234], [6.33, 3.647, 8.246], [7.419, 4.763, 3.677], [6.418, 1.1, 8.745], [9.327, 1.397, 0.476], [11.095, 9.303, 7.616], [5.259, 5.913, 9.075]], "Mg": [[4.018, 8.147, 9.095], [2.391, 5.287, 10.037], [6.212, 7.571, 6.856], [8.992, 2.337, 8.817], [7.79, 7.415, 9.776]], "O": [[7.533, 3.676, 2.879], [1.326, 2.08, 0.313], [5.869, 3.761, 6.788], [7.769, 9.313, 9.534], [5.019, 7.74, 2.811], [9.849, 8.796, 7.432], [1.062, 3.645, 6.963], [3.695, 10.59, 0.87], [7.743, 0.665, 8.344], [4.673, 6.482, 5.318], [7.887, 10.901, 5.063], [5.788, 10.246, 2.325], [7.253, 6.006, 3.08], [3.616, 3.143, 6.947], [6.015, 7.092, 8.925], [10.54, 4.316, 8.976], [9.433, 3.404, 6.005], [3.319, 5.774, 3.094], [2.199, 2.379, 4.811], [2.983, 7.985, 4.623], [5.282, 0.02, 5.525], [6.743, 9.676, 7.127], [8.025, 6.995, 6.76], [7.795, 3.682, 7.88], [2.559, 5.321, 0.577], [8.066, 6.644, 0.371], [10.807, 6.508, 6.647], [10.965, 1.907, 8.321], [11.205, 3.149, 4.053], [4.034, 0.65, 3.227], [7.574, 8.425, 2.382], [3.928, 6.144, 9.268], [6.231, 8.958, 4.693], [5.86, 4.7, 9.042], [8.274, 1.739, 1.334], [1.838, 1.165, 7.104], [5.762, 11.223, 9.066], [2.261, 6.495, 6.734], [8.979, 4.194, 0.735], [5.978, 2.348, 8.799], [10.854, 1.155, 5.837], [5.265, 1.314, 1.027], [1.838, 3.737, 2.546], [1.122, 1.159, 2.681], [9.552, 6.588, 8.898], [7.435, 4.668, 5.028], [9.189, 1.622, 3.962], [9.663, 6.45, 2.076], [4.817, 2.6, 4.995], [10.658, 5.866, 10.852], [3.852, 2.925, 10.789], [6.506, 1.228, 3.55], [9.303, 1.731, 10.515], [4.339, 3.725, 1.889], [11.257, 10.647, 7.768], [0.767, 6.127, 8.923], [0.903, 8.496, 7.657], [1.753, 3.301, 9.424], [2.753, 0.655, 10.002], [1.225, 10.759, 0.455], [2.879, 9.27, 10.063], [6.449, 3.499, 0.409], [7.384, 2.007, 5.817], [10.374, 0.758, 1.111], [4.259, 8.247, 7.146]], "Si": [[7.777, 3.251, 1.322], [0.872, 6.873, 7.448], [8.089, 6.943, 2.069], [0.662, 0.821, 1.139], [2.199, 2.594, 6.393], [1.299, 2.57, 3.467], [0.424, 3.371, 8.439], [4.689, 0.048, 1.839], [7.76, 3.551, 6.202], [9.464, 7.184, 7.322], [4.975, 2.866, 0.681], [6.15, 8.871, 3.043], [0.263, 0.799, 7.232], [3.458, 7.386, 6.084], [2.994, 4.677, 1.933], [7.134, 10.383, 8.602], [5.084, 1.157, 4.344], [10.177, 2.385, 4.996], [7.79, 1.128, 4.517], [2.451, 2.168, 10.463], [6.517, 10.267, 5.625], [9.5, 5.696, 0.613], [2.635, 10.559, 10.924], [4.029, 6.97, 3.824]]}}, "structure_relaxed_by_dft": {"cubic_cell_side_angstrom": 11.285, "positions_angstrom": {"B": [[10.629, 5.712, 9.399], [4.77, 3.184, 6.22], [6.315, 3.645, 8.256], [7.405, 4.757, 3.678], [6.396, 1.093, 8.76], [9.303, 1.386, 0.479], [11.082, 9.281, 7.586], [5.235, 5.911, 9.073]], "Mg": [[4.024, 8.142, 9.073], [2.357, 5.308, 10.013], [6.197, 7.558, 6.852], [8.978, 2.318, 8.794], [7.78, 7.392, 9.78]], "O": [[7.483, 3.671, 2.87], [1.319, 2.075, 0.311], [5.872, 3.763, 6.786], [7.759, 9.287, 9.535], [5.036, 7.719, 2.793], [9.832, 8.776, 7.403], [1.045, 3.648, 6.947], [3.697, 10.592, 0.854], [7.724, 0.655, 8.337], [4.675, 6.461, 5.301], [7.877, 10.885, 5.069], [5.782, 10.231, 2.32], [7.271, 6.007, 3.09], [3.608, 3.182, 6.927], [5.998, 7.091, 8.924], [10.504, 4.301, 8.959], [9.421, 3.395, 6.024], [3.317, 5.766, 3.08], [2.203, 2.379, 4.808], [2.998, 7.986, 4.601], [5.267, 0.024, 5.516], [6.713, 9.668, 7.133], [8.0, 6.979, 6.73], [7.784, 3.676, 7.895], [2.562, 5.309, 0.563], [8.061, 6.629, 0.386], [10.783, 6.485, 6.614], [10.953, 1.895, 8.311], [11.195, 3.162, 4.051], [4.027, 0.662, 3.212], [7.592, 8.425, 2.402], [3.9, 6.142, 9.244], [6.219, 8.945, 4.694], [5.835, 4.696, 9.046], [8.248, 1.73, 1.338], [1.851, 1.176, 7.106], [5.752, 11.195, 9.103], [2.258, 6.468, 6.696], [8.987, 4.181, 0.762], [5.955, 2.341, 8.8], [10.854, 1.158, 5.824], [5.282, 1.32, 1.025], [1.852, 3.723, 2.537], [1.124, 1.157, 2.684], [9.524, 6.572, 8.872], [7.434, 4.655, 5.027], [9.176, 1.636, 3.962], [9.679, 6.448, 2.084], [4.819, 2.611, 4.985], [10.645, 5.855, 10.828], [3.849, 2.908, 10.769], [6.501, 1.223, 3.548], [9.271, 1.712, 10.496], [4.347, 3.723, 1.877], [11.25, 10.625, 7.74], [0.758, 6.101, 8.889], [0.905, 8.467, 7.624], [1.742, 3.304, 9.409], [2.729, 0.652, 9.972], [1.225, 10.739, 0.461], [2.871, 9.25, 10.044], [6.452, 3.506, 0.386], [7.372, 2.002, 5.823], [10.357, 0.762, 1.119], [4.256, 8.232, 7.129]], "Si": [[7.764, 3.249, 1.322], [0.87, 6.844, 7.412], [8.104, 6.944, 2.082], [0.661, 0.816, 1.145], [2.197, 2.607, 6.387], [1.301, 2.57, 3.466], [0.412, 3.368, 8.424], [4.692, 0.055, 1.83], [7.741, 3.552, 6.211], [9.442, 7.165, 7.292], [4.981, 2.868, 0.666], [6.154, 8.86, 3.043], [0.276, 0.794, 7.22], [3.457, 7.37, 6.062], [2.999, 4.67, 1.922], [7.121, 10.361, 8.61], [5.074, 1.166, 4.336], [10.168, 2.393, 4.997], [7.782, 1.13, 4.519], [2.442, 2.169, 10.441], [6.501, 10.254, 5.627], [9.505, 5.684, 0.627], [2.628, 10.544, 10.9], [4.035, 6.958, 3.806]]}}, "run_times": ["melt and quench on the learned potential PET-MAD-S 1.6 (with VASP's single points, to correct its pressure), 6 runs (99 to 102 atoms): 3,308 to 6,121 s each on 4 vCPUs (AMD EPYC, Intel Xeon).", "r²SCAN+rVV10 relaxation in VASP, 6 runs (99 to 102 atoms): 188 to 1,030 s each on 16 vCPUs (AMD EPYC, Intel Xeon).", "r²SCAN response to a field in VASP, 4 runs (102 atoms): 764 to 1,784 s each on 16 vCPUs (AMD EPYC, Intel Xeon).", "r²SCAN response to a field in VASP (again, by damped steps, as the Born charges had missed their sum rule), 4 runs (102 atoms): 1,750 to 2,620 s each on 16 vCPUs (AMD EPYC, Intel Xeon).", "r²SCAN+rVV10 force constants in VASP, 4 runs (102 atoms): 418 to 1,044 s each on 16 vCPUs (AMD EPYC, Intel Xeon).", "r²SCAN+rVV10 elastic constants in VASP, 6 runs (99 to 102 atoms): 575 to 1,376 s each on 16 vCPUs (AMD EPYC, Intel Xeon).", "HSE06 levels in VASP, 4 runs (102 atoms): 108 to 202 s each on 16 vCPUs (AMD EPYC, Intel Xeon).", "r²SCAN optical spectrum in VASP, 4 runs (102 atoms): 400 to 814 s each on 16 vCPUs (AMD EPYC, Intel Xeon)."]}